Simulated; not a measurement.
{"formula": "SrMoO4", "space_group": "I4_1/a", "property": "point defect", "of": {"defect": "interstitial Mo"}, "method": {"name": "HSE06 supercell at one k-point, with the atoms held where r²SCAN left them after a search in PBEsol, and corrected for its size", "program": "VASP 6.6.1, with our DFT code for the band gap and the permittivities, and pydefect 0.10.1 for the correction", "known_error": "This sort of defect wasn't checked systematically, but donors' levels deeper than 0.1 eV were 0.3 eV from measured ones on average, and anion vacancies' 0.5 eV."}, "notes": ["Charges from +6 to 0 were calculated, in a supercell of 60 atoms whose images lie 10.4 Å apart. There, at one mean-value k-point, away from Γ, VASP relaxed 15 defect structures with PBEsol, and then, with r²SCAN, the best at each charge that the defect held. A relaxation stops, often at its first step in the second functional, once it is predicted to gain under 4 meV more in the first or 8 meV in the second, and that gain is counted. One that runs out of steps may have up to 50 meV left. The size correction (after Kumagai and Oba) uses a static permittivity of 7.9 to 9.9 by axis.", "Each charge's spin was chosen in PBEsol, at a k-point that splits degenerate levels, so a higher one may be the true one. Only its likeliest places were calculated, so a lower one may have been missed. Only the nearest neighbours are listed, so longer bonds may be left out.", "The remaining notes are on the crystal's structure and ground state.", "In a wide-gap oxide of Ti, V, Nb, Ta, Mo or W, the gap in r²SCAN is typically 0 to 15% below the measured edge of absorption, by our tests."], "caution": "Some of these results are doubtful; see the notes after them.", "structure": {"origin_choice": 2, "cell": {"a": 5.411, "c": 11.984}, "sites": [["Sr", "4a", 0, 0.25, 0.125], ["Mo", "4b", 0, 0.25, 0.625], ["O", "16f", 0.1379, 0.0137, 0.7065]], "relaxed_in": "r²SCAN", "starting_structure": "a measured one from the Crystallography Open Database"}, "values": {"host_band_gap_eV": 5.25, "stable_charges": null, "transition_levels": [{"charges": "+6/+5", "above_valence_band_eV": null, "below_conduction_band_eV": null}, {"charges": "+5/+4", "above_valence_band_eV": 0.56, "below_conduction_band_eV": 4.69}, {"charges": "+4/+3", "above_valence_band_eV": 1.04, "below_conduction_band_eV": 4.2}, {"charges": "+3/+2", "above_valence_band_eV": 2.25, "below_conduction_band_eV": 2.99}, {"charges": "+2/+1", "above_valence_band_eV": 2.99, "below_conduction_band_eV": 2.26}, {"charges": "+1/0", "above_valence_band_eV": 3.97, "below_conduction_band_eV": 1.27}]}, "ground_state": {"method": "r²SCAN", "program": "our DFT code", "energy_above_hull_meV_per_atom": 0, "magnetic_order": "none"}, "notes_on_the_results": {"notes": ["VASP then ran HSE06 on seven of the defect's structures and on the perfect cell, with the atoms held. Those are the states that were stable in r²SCAN or might become so, and the hybrid hasn't tested any other charge. The valence-band top is the perfect cell's highest level, moved by r²SCAN's step from its k-point to the true top, and the gap of 5.2 eV is HSE06's by our DFT code.", "The study in r²SCAN has these doubts. At a charge of +6, but for the move of the valence-band top to HSE06's, holes are bound hardly more deeply than in the perfect crystal, if at all, and may lie on the host. So that charge isn't counted. Whether a charge more positive than +4 is stable isn't known, since that turns on an energy that this method can't give. The hybrid ran only on its structures, so a level beside a charge of +6 isn't settled here either.", "As the Fermi level rises through the gap, the defect's charge seems to go from +6 to +5, then +4, then +3, then +2, then +1, then 0. (+6/+5) isn't settled, and came out 0.35 eV above the valence-band top and 4.90 eV below the conduction-band bottom. (+5/+4) lies 0.56 eV above the valence-band top and 4.69 eV below the conduction-band bottom. (+4/+3) lies 1.04 eV above the valence-band top and 4.20 eV below the conduction-band bottom. (+3/+2) lies 2.25 eV above the valence-band top and 2.99 eV below the conduction-band bottom. (+2/+1) lies 2.99 eV above the valence-band top and 2.26 eV below the conduction-band bottom. (+1/0) lies 3.97 eV above the valence-band top and 1.27 eV below the conduction-band bottom. No negative state was found to be stable in the gap.", "Counting from the valence-band top, the study from r²SCAN's energies, in the same gap, has (+6/+4) at 0.51 eV; (+4/+3) at 1.16 eV; (+3/+2) at 2.15 eV; (+2/+1) at 3.02 eV; (+1/0) at 3.87 eV. Not all of that study's levels are settled.", "At a charge of +4, it has 6 O at 1.96 to 2.04 Å. At a charge of +3, with one unpaired electron and 76% of the atoms' spin on one Mo, it has 6 O at 1.92 to 2.14 Å. At a charge of +5, with one unpaired electron and 83% of the atoms' spin on one Mo, it has 6 O at 1.88 to 2.03 Å, and 2 O atoms have moved 0.7 Å towards it. At a charge of +2, it has 6 O at 1.93 to 2.32 Å. At a charge of +6, it has 6 O at 1.83 to 1.97 Å, and 5 O atoms have moved 0.6 to 0.8 Å off their sites.", "At a charge of +6, HSE06 leaves a force of 0.8 eV/Å, net of any in the perfect cell, on an atom, so that state might gain up to some tenths of an eV by relaxing.", "Where Mo has a partly filled d or f shell, its levels are less sure, since its structures and spins are r²SCAN's, and a hybrid too can misplace such a shell. No run was made at a negative charge, since the search stops where PBEsol shows no level of the defect's own for more electrons, so such a state isn't ruled out. At a charge of +6 the correction for the cell's size is 9.3 eV. It takes the charge as a point, and hasn't been tested here at so high a charge, so what rests on that state is less sure than usual.", "In the study in r²SCAN, the last hole at a charge of +5 is bound hardly more deeply, if at all, than one that traps itself in the perfect crystal, which gains 0.53 eV with its self-interaction avoided. So it may belong or pass to the host, and that charge may not be stable. In such a compound of Mo, HSE06's gap may be too wide as well as too narrow, and the levels' depths err with it.", "The remaining notes are on the crystal's structure and ground state.", "Learned potentials relaxed some other structures of this formula and put them higher, and DFT didn't calculate them, so one may still be lower."]}, "run_times": {"this_property": ["Our DFT code, r²SCAN single point (12 atoms, 75 k-points): 3 s on 4 vCPUs (AMD EPYC).", "Our DFT code, HSE06 single point with band energies (12 atoms, 32 k-points, bands at 1 k-point): 15 s on 16 vCPUs (AMD EPYC).", "Our DFT code, r²SCAN single point with band energies (12 atoms, 128 k-points, bands at 4 k-points): 11 s on 4 vCPUs (AMD EPYC).", "Our DFT code, r²SCAN DFPT Γ-point phonons, permittivity and Born charges with their ground state (12 atoms, 75 k-points, 75-point k-mesh for the density and further k-points of its own for the field's response): 11 s on 16 vCPUs (AMD EPYC).", "pydefect, finite-size charge corrections, 24 runs: 2 to 3 s each on 4 vCPUs, summing to 51 s.", "Its runs, timed or not, include those on the perfect crystal, and the semilocal search for the defect's structures."]}}